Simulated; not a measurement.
{"formula": "K2HfBr6", "space_group": "P2_1/c", "property": "spin–orbit splittings at the band edges", "method": {"name": "r²SCAN with spin–orbit coupling", "program": "dft", "known_error": "In our tests on 11 semiconductors with no atom heavier than tellurium, r²SCAN's split-off energies were typically 5% under the measured ones (in Carrier and Wei, arXiv:cond-mat/0403409), while its gaps are usually too narrow, and its spin splittings have had only one test against measurement (Sakano et al., arXiv:1205.3005)."}, "notes": ["The bands, and so the gap, were made self-consistent with spin–orbit coupling, with no atom moved.", "The crystal has an inversion, which with time reversal keeps every level twofold, so no band's spins are split.", "The remaining notes are on the crystal's structure and ground state.", "The gap of a halide in r²SCAN+rVV10 is typically 25 to 35% too narrow, by our tests.", "With spin–orbit coupling a gap in r²SCAN+rVV10 is usually too narrow, so it needn't be nearer the real one than the gap without."], "structure": {"cell": {"a": 7.289, "b": 7.616, "c": 12.62, "beta": 124.66}, "sites": [["K", "4e", 0.2724, 0.0694, 0.7505], ["Hf", "2a", 0, 0, 0], ["Br", "4e", 0.1728, 0.0068, 0.2462], ["Br", "4e", 0.2257, 0.7138, 0.0335], ["Br", "4e", 0.3299, 0.1927, 0.0381]], "relaxed_in": "r²SCAN+rVV10", "starting_structure": "a calculated one from the Alexandria database"}, "values": {"r²SCAN_gap_without_the_coupling_eV": 3.76, "r²SCAN_gap_with_the_coupling_eV": 3.57, "valence_top_at": "Γ", "conduction_bottom_at": "Γ", "valence_spin_splitting_meV": 0, "valence_spin_splitting_coefficient_α_eV_Å": 0, "conduction_spin_splitting_meV": 0, "conduction_spin_splitting_coefficient_α_eV_Å": 0}, "ground_state": {"method": "r²SCAN+rVV10", "program": "dft", "energy_above_hull_meV_per_atom": 0, "magnetic_order": "none"}, "notes_on_the_results": {"notes": ["Without the coupling, neither edge is a threefold level that lies clear of the other bands, so no split-off energy is given.", "The remaining notes are on the crystal's structure and ground state.", "An estimate puts this formula's other structure higher. It rests on a stored DFT result in the DFT code's r²SCAN, shifted by a fit to the scale of the DFT code's r²SCAN+rVV10. Only the shift depends on a structure that a learned potential relaxed."]}, "run_times": {"this_property": ["r²SCAN single point, 2 runs (18 atoms): 13 s (24 k-points) and 20 s (72 k-points) on 4 vCPUs.", "r²SCAN single point with band energies, 2 runs (18 atoms, 24 k-points): 30 s (bands at 53 k-points) and 37 s (bands at 27 k-points) on 4 vCPUs.", "r²SCAN+SOC single point with band energies (18 atoms, 24 k-points, with a search for the band edges over many further k-points): 27 s on 16 vCPUs (Intel Xeon).", "Together these used 14 vCPU-minutes."]}}